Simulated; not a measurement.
{"conductor": "NiSi2 (fluorite)", "space_group": "Fm-3m (225)", "shape": "a free-standing (100) film with both faces ending in Si", "atoms_in_the_bare_cut's_repeat": "NiSi4", "nominal_thickness_nm_at_r²SCAN's_lattice": 0.45, "series": ["The (100) films of NiSi2 (fluorite) with both faces ending in Si"], "about": "The ballistic conductance counts the channels that are open along the current, with the atoms at rest. It's the most that this perfect periodic structure could pass, with ideal contacts, and isn't a resistivity: a real line conducts far less once it's longer than a mean free path, and roughness can scatter its surface's states most.", "method": "Plane-wave PAW DFT in VASP, in r²SCAN, PBEsol and RPBE, at 450 eV, with the datasets Si and Ni, about 15 Å of vacuum and no dipole correction. The structure is r²SCAN's, and in PBEsol and RPBE it's scaled evenly to that method's own bulk volume, without being relaxed again. The self-consistent run, which gives the work function, has a Gaussian smearing of 0.06 eV, and k-points that span 60 Å or more. In its fixed potential we took the bands and their slopes at 225 k-points in r²SCAN, on a mesh that is 2 times as fine near the Fermi level. Our own script then continued each level linearly across its cell of that mesh, found the chemical potential at 300 K, and averaged the number of open channels over the electrons' energies. The bulk's values are calculated likewise, along the same direction. The nominal thickness is that of a layer that holds the conductor's atoms at the bulk's mean volume for an atom. The excess energy is at 0 K, over as much of the bulk crystal as its atoms make, with the rest as diamond Si. That is a lower bound, as the conductor may form a richer compound before it can stand beside that element. 1 fΩ m² is 10⁻¹⁵ Ω m², and one quantum is 77.5 µS.", "structure_found_by": "It's a flat cut through the crystal. It keeps r²SCAN's bulk lattice along its plane, in the shortest repeat. PBEsol relaxed all its atoms, both as cut and from a shaken start with no symmetry. The shaken one ended no lower, to within 4 meV, so r²SCAN then relaxed the other. Longer repeats and other packings weren't searched, so it needn't be the lowest form, and a real film might reconstruct or break up. r²SCAN's relaxation has 0.1 eV of smearing, and k-points that span 40 Å or more. With those it also tried a start with parallel moments. No moment of 0.1 μB stayed that lowers the cell by 3 meV, so the final runs start with no spin.", "tests": "Our sums gave free electrons' exact conductance within 1% in one, two and three dimensions, but they can miscount at a node or a small gap, usually upwards, unless the mesh there is very fine. Several metals' bulk conductances are within about 1% of those that a second code, our DFT code, gave by another method, and CoSi's and CuAl2's within 3%. A finer mesh moved most tested bulks' by at most about 1%. In seven films, of Cu, Ru, Mo, NiAl, MoP, CoSi and NbAs, a cutoff of 600 eV, 5 Å more vacuum, denser k-points or a finer mesh for the bands moved r²SCAN's conductance by at most 1.1%, its excess energy by 0.4% and its work function by 0.03 eV (0.7%). ", "lab_check": "The conductance hasn't been checked against measurements. The work functions missed our check, on 24 clean faces of ten elements, in films of 1.5 nm or more, against Derry, Kern and Worth's recommended values (as arXiv:1902.07811 quotes them). On average r²SCAN's were 0.28 eV (5.9%) off, PBEsol's 0.20 eV (4.2%) and RPBE's 0.41 eV (8.7%), mostly too low, where our mark was 5%. Their changes between faces were 38 to 43% off, against a mark of 35%, though about 89% had the right sign.", "results": {"r²SCAN": {"ballistic_conductance_along": {"[011]": {"in_quanta_of_2e2_over_h_per_nm_of_width": 8.75, "per_area_of_the_cross_section_per_fOhm_m2": 1.51, "the_bulk's_per_fOhm_m2": 0.551, "over_the_bulk's": 2.74, "quanta_with_the_chemical_potential_shifted_by_eV": {"-0.2": 8.37, "-0.1": 8.75, "+0.1": 8.66, "+0.2": 8.6}, "conductivity_over_the_bulk's_if_all_states_had_one_lifetime": 3.91}, "[001]": {"in_quanta_of_2e2_over_h_per_nm_of_width": 8.59, "per_area_of_the_cross_section_per_fOhm_m2": 1.48, "the_bulk's_per_fOhm_m2": 0.522, "over_the_bulk's": 2.84, "quanta_with_the_chemical_potential_shifted_by_eV": {"-0.2": 8.41, "-0.1": 8.72, "+0.1": 8.43, "+0.2": 8.31}, "conductivity_over_the_bulk's_if_all_states_had_one_lifetime": 3.91}}, "density_of_states_at_the_chemical_potential_per_eV_and_atom_of_the_conductor": 0.428, "the_bulk's_density_of_states": 0.272, "work_function_eV": 4.77, "excess_energy_eV_per_atom": 0.672, "excess_energy_per_nominal_surface_J_m2": 1.86}, "PBEsol": {"lengths_scaled_by": 1.0016, "ballistic_conductance_along": {"[011]": {"in_quanta_of_2e2_over_h_per_nm_of_width": 8.85, "per_area_of_the_cross_section_per_fOhm_m2": 1.53, "the_bulk's_per_fOhm_m2": 0.584, "over_the_bulk's": 2.61, "quanta_with_the_chemical_potential_shifted_by_eV": {"-0.2": 8.52, "-0.1": 8.86, "+0.1": 8.76, "+0.2": 8.7}, "conductivity_over_the_bulk's_if_all_states_had_one_lifetime": 3.54}, "[001]": {"in_quanta_of_2e2_over_h_per_nm_of_width": 8.65, "per_area_of_the_cross_section_per_fOhm_m2": 1.49, "the_bulk's_per_fOhm_m2": 0.552, "over_the_bulk's": 2.7, "quanta_with_the_chemical_potential_shifted_by_eV": {"-0.2": 8.55, "-0.1": 8.81, "+0.1": 8.48, "+0.2": 8.33}, "conductivity_over_the_bulk's_if_all_states_had_one_lifetime": 3.54}}, "density_of_states_at_the_chemical_potential_per_eV_and_atom_of_the_conductor": 0.461, "the_bulk's_density_of_states": 0.29, "work_function_eV": 4.74, "excess_energy_eV_per_atom": 0.607, "excess_energy_per_nominal_surface_J_m2": 1.67}, "RPBE": {"lengths_scaled_by": 1.0172, "ballistic_conductance_along": {"[011]": {"in_quanta_of_2e2_over_h_per_nm_of_width": 8.93, "per_area_of_the_cross_section_per_fOhm_m2": 1.52, "the_bulk's_per_fOhm_m2": 0.595, "over_the_bulk's": 2.55, "quanta_with_the_chemical_potential_shifted_by_eV": {"-0.2": 8.41, "-0.1": 8.65, "+0.1": 8.84, "+0.2": 8.75}, "conductivity_over_the_bulk's_if_all_states_had_one_lifetime": 3.31}, "[001]": {"in_quanta_of_2e2_over_h_per_nm_of_width": 8.82, "per_area_of_the_cross_section_per_fOhm_m2": 1.5, "the_bulk's_per_fOhm_m2": 0.569, "over_the_bulk's": 2.63, "quanta_with_the_chemical_potential_shifted_by_eV": {"-0.2": 8.42, "-0.1": 8.67, "+0.1": 8.52, "+0.2": 8.33}, "conductivity_over_the_bulk's_if_all_states_had_one_lifetime": 3.31}}, "density_of_states_at_the_chemical_potential_per_eV_and_atom_of_the_conductor": 0.556, "the_bulk's_density_of_states": 0.3, "work_function_eV": 4.58, "excess_energy_eV_per_atom": 0.559, "excess_energy_per_nominal_surface_J_m2": 1.49}}, "agreement_on_the_conductance_per_area": {"[011]": {"range_across_methods_as_percent_of_their_mean": 1, "it_is": "above the bulk's in every method"}, "[001]": {"range_across_methods_as_percent_of_their_mean": 1, "it_is": "above the bulk's in every method"}}, "inside_the_film": {"about": "In r²SCAN. The shares of the conductance along [011] weigh each state by its projections on the atoms' spheres, which favour d orbitals.", "layers": 3, "spacings_of_the_top_layers_in_the_bulk_and_here_A": [[1.346, 1.355], [1.346, 1.355]], "percent_of_the_conductance_by_layer_from_the_top": [["Si2", 30.9], ["Ni", 38.2], ["Si2", 30.9]]}, "structure_in_r²SCAN": {"repeat_A": [[3.8064, 0.0, 0.0], [0.0, 3.8064, 0.0]], "currents'_directions": {"[011]": [1.0, 0.0, 0.0], "[001]": [0.707, 0.707, 0.0]}, "atoms_A": [["Si", 1.903, 0.0, 7.495], ["Si", 3.806, 1.903, 7.495], ["Ni", 3.806, 0.0, 8.85], ["Si", 3.806, 1.903, 10.205], ["Si", 1.903, 0.0, 10.205]]}, "run_times": ["r²SCAN relaxation of a bulk crystal, in VASP, 4 runs (2 to 3 atoms): 14 to 37 s each on 16 vCPUs (AMD EPYC, Intel Xeon).", "r²SCAN bands of a bulk crystal, in VASP (3 atoms): 272 s on 32 vCPUs (AMD EPYC).", "PBEsol relaxation of a bulk crystal, in VASP, 4 runs (2 to 3 atoms): 5 to 131 s each on 16 vCPUs (AMD EPYC, Intel Xeon).", "PBEsol bands of a bulk crystal, in VASP (3 atoms): 109 s on 32 vCPUs (AMD EPYC).", "RPBE relaxation of a bulk crystal, in VASP, 4 runs (2 to 3 atoms): 10 to 18 s each on 16 vCPUs (AMD EPYC, Intel Xeon).", "RPBE bands of a bulk crystal, in VASP (3 atoms): 127 s on 32 vCPUs (AMD EPYC).", "PBEsol relaxation of a film, in VASP, 2 runs (5 atoms): 26 to 78 s each on 16 vCPUs (AMD EPYC, Intel Xeon).", "r²SCAN relaxation of a film, in VASP (5 atoms): 62 s on 16 vCPUs (Intel Xeon).", "r²SCAN single point of a film, in VASP (5 atoms): 155 s on 16 vCPUs (AMD EPYC).", "r²SCAN bands of a film, in VASP (5 atoms): 527 s on 16 vCPUs (AMD EPYC).", "r²SCAN single point of a bulk crystal, in VASP, 2 runs (2 to 3 atoms): 27 to 56 s each on 16 vCPUs (AMD EPYC, Intel Xeon).", "PBEsol bands of a film, in VASP (5 atoms): 242 s on 16 vCPUs (AMD EPYC).", "PBEsol single point of a bulk crystal, in VASP, 2 runs (2 to 3 atoms): 9 to 50 s each on 16 vCPUs (AMD EPYC, Intel Xeon).", "RPBE bands of a film, in VASP (5 atoms): 180 s on 16 vCPUs (Intel Xeon).", "RPBE single point of a bulk crystal, in VASP, 2 runs (2 to 3 atoms): 9 to 28 s each on 16 vCPUs (AMD EPYC, Intel Xeon)."]}